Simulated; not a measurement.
{"formula": "C5H7CdCl2N3O3", "space_group": "P-1", "property": "orbital make-up of the electronic states", "method": {"name": "r²SCAN+rVV10, with Löwdin's projections of the states", "program": "our DFT code", "known_error": "In our tests on 61 crystals, our DFT code and VASP agreed within 0.05 eV on a centre and 1 point on a share nine times in ten, but another choice of orbitals often changes a share by 10 to 60% of itself, and typically moves a centre by 0.1 eV, or by 0.3 for an early metal's d and 0.7 for a metal's p."}, "notes": ["Our DFT code projects the states on free atoms' orbitals, made orthogonal by Löwdin's method, and our own script averages over energy, so counts and shares are approximate.", "A shell's centre is the mean energy of the middle 80% of its filled states, over all its element's atoms, and its marks are the means around their 10% and 90% points. Its count includes its share of the bonds, so a formally empty shell has one too.", "What a shell has below the lowest energy that is counted, as in the 2s bands of N, O and F, is left out, so its count can be short.", "In our tests against measurement (in arXiv:1505.05245 and arXiv:2007.11150), r²SCAN put the d states of Zn and Cd 1.6 to 3.2 eV too high.", "Energies are from the valence-band top, and states are counted down to −12 eV, or −17 for Cd 4d. A shell may have gaps between its marks, so its centre is a mean and needn't be a level. Weight in a distant band can pull a mark far out, and the centre too.", "The shares of the highest filled and the lowest empty state are means over any states that are degenerate with them. Those within 0.3 eV can differ, since a flatter band nearby can outweigh that state.", "The rest of the states lies in shells that aren't named, such as most elements' outer s, or in no orbital, as between the atoms. Most metals' empty p shells aren't projected on, so their neighbours' counts and shares take in part of that weight.", "The remaining notes are on the crystal's structure and ground state.", "The gap in r²SCAN+rVV10 is typically 20 to 30% too narrow, by our tests."], "values": {"filled_shells": {"Cd 4d": {"electrons_per_atom": 10.0, "centre_eV": -6.56, "lower_mark_eV": -7.1, "upper_mark_eV": -5.5}, "C 2p": {"electrons_per_atom": 2.2, "centre_eV": -5.62, "lower_mark_eV": -9.2, "upper_mark_eV": -1.2}, "O 2p": {"electrons_per_atom": 4.8, "centre_eV": -3.43, "lower_mark_eV": -7.7, "upper_mark_eV": -0.9}, "N 2p": {"electrons_per_atom": 3.4, "centre_eV": -5.36, "lower_mark_eV": -9.2, "upper_mark_eV": -1.2}, "H 1s": {"electrons_per_atom": 0.5, "centre_eV": -7.04, "lower_mark_eV": -9.4, "upper_mark_eV": -4.3}, "Cl 3p": {"electrons_per_atom": 5.7, "centre_eV": -1.56, "lower_mark_eV": -3.3, "upper_mark_eV": -0.7}}, "shares_within_0.3_eV_of_the_valence_band_top_percent": {"C 2p": 47, "N 2p": 38, "Cl 3p": 9, "O 2p": 5, "the rest": 1}, "shares_within_0.3_eV_of_the_conduction_band_bottom_percent": {"C 2p": 47, "N 2p": 41, "O 2p": 8, "Cl 3p": 1, "the rest": 4}, "shares_of_the_highest_filled_state_percent": {"C 2p": 45, "N 2p": 35, "Cl 3p": 12, "O 2p": 6, "Cd 4d": 1, "the rest": 1}, "shares_of_the_lowest_empty_state_percent": {"C 2p": 49, "N 2p": 38, "O 2p": 8, "the rest": 4}}, "structure": {"cell": {"a": 6.891, "b": 7.599, "c": 9.967, "alpha": 98.16, "beta": 98.75, "gamma": 110.4}, "sites": [["Cd", "2i", 0.2297, 0.0104, 0.4208], ["C", "2i", 0.1618, 0.9299, 0.1012], ["C", "2i", 0.3099, 0.5438, 0.7732], ["C", "2i", 0.3476, 0.1202, 0.1425], ["C", "2i", 0.4148, 0.6323, 0.6798], ["C", "2i", 0.4497, 0.2105, 0.0417], ["O", "2i", 0.0722, 0.8623, 0.1935], ["O", "2i", 0.1109, 0.8505, 0.9744], ["O", "2i", 0.2155, 0.4689, 0.1038], ["N", "2i", 0.3782, 0.6247, 0.9087], ["N", "2i", 0.3883, 0.1424, 0.9061], ["N", "2i", 0.4181, 0.2007, 0.2755], ["H", "2i", 0.0834, 0.3503, 0.0753], ["H", "2i", 0.1719, 0.4107, 0.7445], ["H", "2i", 0.2181, 0.5409, 0.1927], ["H", "2i", 0.2562, 0.0201, 0.873], ["H", "2i", 0.2975, 0.5599, 0.9829], ["H", "2i", 0.3631, 0.5734, 0.5695], ["H", "2i", 0.4621, 0.209, 0.8359], ["Cl", "2i", -0.0054, 0.2132, 0.4419], ["Cl", "2i", 0.45, 0.7816, 0.3768]], "relaxed_in": "r²SCAN+rVV10", "starting_structure": "a measured one from the Crystallography Open Database"}, "ground_state": {"method": "r²SCAN+rVV10", "program": "our DFT code", "energy_above_hull_meV_per_atom": 142, "magnetic_order": "none"}, "run_times": {"this_property": ["Our DFT code, r²SCAN+rVV10 single point with density of states (42 atoms, 48 k-points, 432-point k-mesh for the density of states): 2.1 min on 16 vCPUs (AMD EPYC)."]}}